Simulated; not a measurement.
{"material": "amorphous SiO₂/largely crystalline HfO₂ with an oxide layer of 75% La and 25% Tc", "family": "dipole layers between amorphous silica and largely crystalline hafnia", "design": {"dopant": "La", "codopant": "Tc", "share": 25}, "added_cations_1e14_per_cm2": {"La": 5.44, "Tc": 1.81}, "method": "Learned potentials made this structure. NEP89 quenched the two films, and PET-MAD relaxed them, and then, with every mass set to 25 u, melted the middle of the stack at 5000 K, held it at 3200 K for 4.5 ps, cooled it to 1400 K in 9 ps and then to 100 K, and relaxed it. r²SCAN at 500 eV (PAW, Γ point, dipole correction) then relaxed it for up to 12 steps, towards 0.12 eV/Å. Atoms tagged 0 stayed where the potentials put them, and those tagged 2 moved as one body. The undoped stacks' and crystalline oxides' values were calculated beforehand in the DFT code, with the same PAW files. A threshold shift is the vacuum step of a blank, which is the same stack with a layer of HfO₂, less this stack's. In trials with Tc alone, no chain of bonds joined the silica to the hafnia in 8 of 11 cells. The shift of such a cell is that of two separate faces with the oxide between them, and not of a bonded gate stack.", "check_against_measurements": "This method missed its check: for six elements, differences between mean shifts were 0.32 V off, where 0.25 was allowed and predicting no change gives 0.44. That supports a large change's direction, and not its size. The other quantities are unchecked. No measured shift was compared for Tc.", "limits": "There is no silicon channel, gate metal or fixed charge, and the layer was put at the interface by hand. The potentials have no explicit long-range electrostatics. PET-MAD's energies favour large dipoles more than r²SCAN's do, so it probably exaggerates differences between layers. The slab's free faces can set its gap. The melt's height is fixed by an assumed volume for each oxide, which the added thickness mostly repeats.", "note": "This is one small glass. Its step scatters from glass to glass by 0.6 to 1.2 V, depending on the layer, so only the mean of many is a prediction. A state's shares are as the DFT code divides it among the atoms, and another division would give other shares.", "zero_of_the_shifts": "The blank only adds HfO₂ to HfO₂, which should shift nothing, yet its vacuum step lies 0.26 ± 0.05 V from that of the stack with no layer, for an unknown cause. So the zero of these shifts is unsure by about that much, and those from the blank were mostly more negative than the measured ones.", "threshold_shift_of_all_cells_V": {"mean": -0.511, "standard_error": 0.071, "cells": 113, "mean_from_the_stack_with_no_layer": -0.247}, "r2SCAN": {"vacuum_step_hafnia_less_silica_eV": -1.011, "slab_gap_eV": 1.053, "highest_filled_state_shares": {"Si": 0.0, "O": 0.94, "Hf": 0.05, "La": 0.01, "Tc": 0.0}, "lowest_empty_state_shares": {"Si": 0.0, "O": 0.46, "Hf": 0.01, "La": 0.03, "Tc": 0.5}, "threshold_shift_V": -0.83, "largest_force_left_eV_per_angstrom": 1.118, "dopants": {"La": {"effective_coordination_number": 5.86, "oxygen_bond_angstrom": 2.463, "share_of_its_oxygens_on_Si": 0.42, "share_of_its_oxygens_on_Hf": 0.42}, "Tc": {"effective_coordination_number": 4.6, "oxygen_bond_angstrom": 1.783, "share_of_its_oxygens_on_Si": 0.0, "share_of_its_oxygens_on_Hf": 0.5}}, "Si_O_Si_bridges": 44, "oxygens_on_one_Si": 8, "O_O_bonds": 0}, "structure_from_the_learned_potentials": {"cell_angstrom": [10.5, 10.5, 30.0], "elements": "Si O O O O Si Si O O O Si O Si O O Si Si O Si Si O O O O O O O Si O O Si O O O O O O O Si O Si Si O O Si O Si O O O O Si O O O O Si O O O Si O O Si O O Si O O Si Si Si O O O O Hf O O Hf Hf O O O O O Hf O O O O O Hf O O O Hf O O O O O O Hf O O Hf Hf Hf O O O O O Hf O O Hf Hf Hf O O Hf O O Hf O O O O Hf Hf O O Hf O Hf O Hf Hf O Hf Hf O O O La O O O O La O O La Tc O O O O Tc O La O O O La La", "tags": "111110100100100011010101010011010011110010011010100100100001111001011011112111211211121112121122212211112122121221111112222221212122112222122222111111111111111111111111", "positions_angstrom": [[6.557, 2.6, 11.884], [8.979, 1.124, 10.607], [1.479, 6.607, 12.177], [9.827, 0.446, 13.111], [6.913, 6.344, 14.438], [1.683, 9.349, 5.768], [9.156, 6.925, 9.404], [3.358, 4.165, 8.363], [4.925, 0.256, 5.525], [9.553, 5.946, 10.607], [9.61, 0.079, 5.952], [5.833, 0.377, 7.992], [4.262, 0.975, 12.597], [0.012, 7.313, 8.644], [5.95, 8.423, 5.196], [5.747, 9.278, 8.262], [8.541, 2.447, 9.801], [1.295, 2.028, 11.498], [7.364, 8.308, 6.04], [8.596, 0.645, 12.134], [2.105, 6.207, 7.611], [0.11, 4.382, 12.18], [8.967, 1.576, 5.774], [7.742, 1.922, 12.774], [4.511, 8.769, 7.316], [5.93, 8.915, 9.876], [7.072, 8.589, 7.623], [4.584, 9.181, 5.722], [9.764, 3.474, 9.796], [3.135, 0.218, 11.721], [1.116, 0.447, 8.073], [4.724, 0.154, 13.89], [8.209, 4.13, 6.464], [3.106, 8.949, 5.044], [8.058, 8.582, 14.238], [3.424, 4.864, 12.218], [5.465, 1.438, 11.616], [7.528, 9.938, 11.823], [8.014, 2.541, 6.696], [8.266, 6.064, 8.364], [0.404, 5.76, 13.078], [0.682, 6.831, 7.239], [0.907, 7.991, 6.161], [6.609, 2.625, 16.669], [7.21, 8.65, 10.906], [1.533, 2.036, 8.058], [0.019, 4.639, 10.556], [8.243, 2.182, 8.268], [1.384, 4.91, 9.783], [2.145, 10.183, 7.08], [6.48, 2.259, 6.288], [2.226, 1.07, 10.64], [10.131, 0.107, 7.509], [10.202, 5.732, 6.583], [5.839, 3.814, 12.668], [7.892, 6.78, 5.871], [8.597, 5.654, 6.815], [3.987, 2.076, 7.098], [8.492, 9.428, 5.632], [8.466, 8.241, 9.991], [4.306, 3.965, 13.209], [3.366, 6.412, 10.08], [7.219, 3.102, 10.498], [5.31, 1.259, 6.729], [0.48, 10.253, 5.074], [3.353, 1.888, 9.739], [3.064, 2.584, 8.296], [1.408, 0.049, 9.626], [9.482, 6.543, 13.336], [2.675, 5.5, 8.931], [3.063, 6.386, 11.724], [7.969, 7.14, 13.494], [1.028, 5.132, 14.409], [0.199, 5.511, 21.355], [1.983, 9.333, 23.142], [5.256, 5.36, 19.105], [7.175, 9.37, 18.861], [7.22, 0.172, 21.336], [8.981, 9.333, 23.14], [1.1, 1.575, 17.174], [0.026, 9.623, 19.57], [3.733, 9.007, 24.954], [3.524, 7.776, 20.886], [3.942, 3.933, 17.276], [0.078, 0.155, 21.277], [1.979, 1.36, 22.94], [1.943, 6.441, 20.776], [0.687, 3.871, 17.091], [3.894, 2.589, 20.584], [5.482, 4.081, 23.14], [0.294, 2.622, 20.877], [8.983, 4.085, 23.144], [3.607, 4.091, 19.226], [0.569, 7.791, 20.198], [3.732, 1.314, 24.894], [0.231, 6.566, 24.905], [3.734, 10.446, 23.424], [8.513, 4.728, 16.419], [7.232, 6.565, 24.9], [1.983, 4.085, 23.139], [3.709, 5.262, 21.259], [2.195, 5.466, 19.036], [2.03, 10.294, 19.649], [5.7, 1.467, 20.863], [0.235, 3.755, 24.954], [8.703, 8.504, 19.896], [5.482, 7.86, 24.53], [0.231, 10.448, 23.425], [3.916, 9.412, 19.846], [7.231, 3.755, 24.956], [5.719, 8.222, 19.74], [0.231, 9.008, 24.953], [8.98, 1.361, 22.944], [8.799, 0.596, 19.209], [1.981, 1.576, 20.717], [3.863, 0.173, 21.368], [0.068, 6.334, 17.061], [8.98, 1.795, 20.852], [9.119, 6.68, 20.784], [8.981, 7.861, 24.531], [8.983, 6.612, 22.946], [3.734, 6.565, 24.902], [5.482, 2.609, 24.53], [5.48, 1.36, 22.944], [0.232, 1.315, 24.897], [5.36, 6.505, 20.745], [7.23, 9.006, 24.955], [7.409, 7.81, 17.501], [5.48, 6.608, 22.947], [9.098, 5.643, 19.065], [8.982, 2.61, 24.53], [1.981, 7.862, 24.534], [7.198, 2.724, 20.649], [7.264, 5.936, 21.226], [0.232, 5.2, 23.431], [5.483, 9.331, 23.138], [3.733, 5.198, 23.429], [7.233, 1.314, 24.901], [8.244, 1.757, 17.327], [7.233, 5.197, 23.428], [1.981, 6.612, 22.949], [1.982, 2.61, 24.526], [7.233, 10.448, 23.427], [3.732, 3.756, 24.954], [7.084, 7.465, 12.073], [3.137, 8.288, 18.155], [5.274, 8.282, 14.009], [5.481, 0.221, 19.191], [0.262, 10.122, 17.608], [2.038, 2.058, 15.531], [2.279, 8.606, 15.381], [6.091, 5.734, 16.719], [3.968, 7.455, 12.467], [4.296, 4.367, 14.76], [0.619, 2.302, 13.615], [3.38, 9.068, 16.599], [3.672, 2.418, 13.227], [9.803, 1.712, 16.126], [4.311, 7.042, 16.006], [5.016, 9.525, 16.267], [9.742, 4.809, 17.6], [7.674, 10.334, 17.087], [4.517, 2.067, 15.857], [9.223, 3.173, 18.492], [2.906, 0.232, 17.049], [2.076, 2.385, 18.79], [9.122, 8.748, 16.205], [2.402, 5.492, 16.231]]}, "structure_after_r2SCAN": {"cell_angstrom": [10.5, 10.5, 30.0], "elements": "Si O O O O Si Si O O O Si O Si O O Si Si O Si Si O O O O O O O Si O O Si O O O O O O O Si O Si Si O O Si O Si O O O O Si O O O O Si O O O Si O O Si O O Si O O Si Si Si O O O O Hf O O Hf Hf O O O O O Hf O O O O O Hf O O O Hf O O O O O O Hf O O Hf Hf Hf O O O O O Hf O O Hf Hf Hf O O Hf O O Hf O O O O Hf Hf O O Hf O Hf O Hf Hf O Hf Hf O O O La O O O O La O O La Tc O O O O Tc O La O O O La La", "tags": "111110100100100011010101010011010011110010011010100100100001111001011011112111211211121112121122212211112122121221111112222221212122112222122222111111111111111111111111", "positions_angstrom": [[6.584, 2.714, 11.804], [8.958, 1.166, 10.658], [1.461, 6.651, 12.123], [9.642, 0.383, 13.23], [6.856, 6.251, 14.28], [1.683, 9.349, 5.768], [9.149, 6.943, 9.392], [3.358, 4.165, 8.363], [4.925, 0.256, 5.525], [9.536, 5.937, 10.577], [9.61, 0.079, 5.952], [5.833, 0.377, 7.992], [4.332, 1.105, 12.458], [0.012, 7.313, 8.644], [5.95, 8.423, 5.196], [5.747, 9.278, 8.262], [8.593, 2.473, 9.785], [1.247, 1.961, 11.503], [7.364, 8.308, 6.04], [8.498, 0.648, 12.147], [2.105, 6.207, 7.611], [0.098, 4.389, 12.122], [8.967, 1.576, 5.774], [7.658, 1.941, 12.768], [4.511, 8.769, 7.316], [5.905, 8.89, 9.859], [7.072, 8.589, 7.623], [4.584, 9.181, 5.722], [9.856, 3.447, 9.715], [3.192, 0.26, 11.692], [1.116, 0.447, 8.073], [4.904, 0.32, 13.729], [8.209, 4.13, 6.464], [3.106, 8.949, 5.044], [7.875, 8.565, 14.112], [3.426, 4.954, 12.174], [5.469, 1.605, 11.417], [7.434, 9.958, 11.77], [8.014, 2.541, 6.696], [8.266, 6.064, 8.364], [0.381, 5.788, 12.995], [0.682, 6.831, 7.239], [0.907, 7.991, 6.161], [6.59, 3.16, 16.408], [7.198, 8.638, 10.86], [1.533, 2.036, 8.058], [0.017, 4.647, 10.505], [8.243, 2.182, 8.268], [1.396, 4.934, 9.786], [2.145, 10.183, 7.08], [6.48, 2.259, 6.288], [2.213, 1.053, 10.631], [10.131, 0.107, 7.509], [10.202, 5.732, 6.583], [5.873, 3.934, 12.573], [7.892, 6.78, 5.871], [8.597, 5.654, 6.815], [3.987, 2.076, 7.098], [8.492, 9.428, 5.632], [8.484, 8.281, 9.96], [4.345, 4.056, 13.119], [3.361, 6.466, 10.039], [7.344, 3.248, 10.49], [5.31, 1.259, 6.729], [0.48, 10.253, 5.074], [3.322, 1.908, 9.747], [3.064, 2.584, 8.296], [1.417, 0.025, 9.617], [9.466, 6.561, 13.274], [2.675, 5.5, 8.931], [3.057, 6.478, 11.681], [7.931, 7.105, 13.422], [1.008, 5.123, 14.306], [0.29, 5.842, 21.066], [2.064, 9.665, 22.844], [5.343, 5.61, 18.817], [7.307, 9.782, 18.606], [7.307, 0.524, 21.01], [9.062, 9.665, 22.843], [1.209, 1.717, 17.055], [0.043, 9.851, 19.309], [3.814, 9.339, 24.657], [3.636, 8.092, 20.569], [4.065, 4.003, 17.128], [0.156, 0.456, 20.979], [2.059, 1.692, 22.643], [2.032, 6.753, 20.476], [0.709, 3.938, 16.921], [3.933, 2.888, 20.426], [5.563, 4.413, 22.843], [0.36, 2.914, 20.626], [9.064, 4.417, 22.846], [3.722, 4.352, 19.069], [0.633, 8.031, 19.82], [3.812, 1.646, 24.597], [0.312, 6.898, 24.608], [3.814, 10.778, 23.126], [8.661, 4.852, 16.24], [7.313, 6.897, 24.602], [2.064, 4.416, 22.841], [3.807, 5.592, 20.959], [2.263, 5.646, 18.786], [2.061, 10.542, 19.387], [5.743, 1.781, 20.578], [0.316, 4.087, 24.656], [8.742, 8.874, 19.873], [5.563, 8.192, 24.233], [0.312, 10.78, 23.127], [3.977, 9.74, 19.506], [7.312, 4.087, 24.658], [5.814, 8.546, 19.33], [0.312, 9.34, 24.656], [9.061, 1.693, 22.646], [8.884, 0.912, 18.867], [2.001, 1.821, 20.484], [3.943, 0.436, 21.066], [0.322, 6.407, 16.912], [9.024, 2.127, 20.538], [9.184, 7.016, 20.53], [9.062, 8.193, 24.234], [9.064, 6.944, 22.649], [3.814, 6.896, 24.605], [5.562, 2.941, 24.232], [5.56, 1.692, 22.646], [0.312, 1.646, 24.599], [5.458, 6.851, 20.4], [7.311, 9.338, 24.657], [8.129, 8.595, 17.298], [5.561, 6.94, 22.649], [9.078, 5.933, 18.786], [9.063, 2.941, 24.232], [2.062, 8.194, 24.237], [7.225, 3.048, 20.312], [7.333, 6.257, 20.932], [0.313, 5.532, 23.134], [5.564, 9.663, 22.841], [3.814, 5.53, 23.132], [7.314, 1.646, 24.604], [8.254, 2.243, 17.1], [7.314, 5.529, 23.131], [2.062, 6.944, 22.652], [2.063, 2.942, 24.229], [7.314, 10.78, 23.13], [3.813, 4.088, 24.657], [7.09, 7.423, 11.97], [3.017, 8.395, 17.993], [5.348, 8.404, 13.905], [5.479, 0.612, 18.891], [0.36, 10.343, 17.372], [2.134, 2.177, 15.392], [2.101, 8.856, 15.246], [6.098, 5.304, 16.38], [3.945, 7.564, 12.411], [4.34, 4.473, 14.665], [0.605, 2.349, 13.579], [3.341, 9.05, 16.404], [3.729, 2.513, 13.13], [9.826, 1.807, 15.934], [4.101, 7.307, 15.841], [4.975, 9.646, 16.044], [9.866, 5.045, 17.452], [7.403, 11.004, 16.808], [4.602, 1.904, 15.805], [9.311, 3.41, 18.412], [2.972, 0.298, 16.9], [2.185, 2.588, 18.577], [9.189, 9.762, 15.688], [2.436, 5.479, 16.08]]}, "run_times": ["melt and quench of 2 cells with the learned potential PET-MAD, 64 runs (168 atoms): 2,134 to 11,784 s each on 4 vCPUs (AMD EPYC, Intel Xeon).", "r²SCAN relaxation, 128 runs (168 atoms): 155 to 1,141 s each on 16 vCPUs (AMD EPYC, Intel Xeon).", "HSE06 single point, 4 runs (168 atoms): 984 to 2,833 s each on 16 vCPUs (AMD EPYC, Intel Xeon)."]}